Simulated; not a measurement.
{"formula": "La2Mo2O7", "space_group": "Pnnm", "property": "phonon spectrum", "method": {"name": "harmonic phonons by finite displacements in r²SCAN+U", "program": "Our DFT code for the forces and phonopy 4.13 for the interpolation, with our own scripts for the force constants and sums", "known_error": "In our tests of r²SCAN, 11 of 136 crystals with a measured structure had an imaginary mode, and in 7 crystals whose lowest mode was at 20i to 73i cm⁻¹, VASP's lay within 9 cm⁻¹ of it."}, "notes": ["The force constants are from frozen waves at 12 distinct wavevectors, on a superlattice that is at least 12 Å across.", "Its magnetic state has less symmetry than its space group, as has any distortion that comes with it, which can split modes, and where it makes two kinds of one named point, the softer is listed.", "The LO–TO splitting is from Born charges and ε∞ found by perturbation theory in our DFT code with PBEsol+U, on the crystal as relaxed in PBEsol+U, with a U of 4.38 eV on Mo, so the longitudinal modes and the highest frequency are less sure than the rest.", "The optical frequencies at Γ are without the shift of the longitudinal modes.", "The zone's boundary is listed only where a wave doubles the cell.", "The dispersion's lines are in the reciprocal axes of the conventional cell, and run from Γ up to the wave that doubles the primitive cell. A point with * is interpolated, which is least sure for the lowest branches, and can make a real mode imaginary. At ζ = 0 the longitudinal modes have their shift for that direction.", "A negative frequency is an imaginary one.", "Wavevectors q are in the reciprocal axes of the conventional cell.", "The remaining notes are on the crystal's structure and ground state.", "A real form can lie above another if it is made at high pressure or temperature. DFT can also misrank two forms, as r²SCAN puts rutile above anatase, and hcp Co above bcc.", "The gap in r²SCAN+U may be too narrow, but a U on Mo or W can also open a gap in a crystal that is really a metal.", "r²SCAN+U can choose the wrong magnetic order, or give one to a crystal that really has none."], "caution": "Some of these results are doubtful; see the notes after them.", "structure": {"cell": {"a": 6.041, "b": 12.414, "c": 3.929}, "sites": [["La", "4g", 0.3973, 0.3445, 0], ["Mo", "4g", 0.311, 0.0534, 0], ["O", "2a", 0, 0, 0], ["O", "4g", 0.1459, 0.201, 0], ["O", "4g", 0.2295, 0.5438, 0], ["O", "4g", 0.3882, 0.884, 0]], "relaxed_in": "r²SCAN+U (U = 2.7 eV on Mo)", "starting_structure": "a measured one from the Crystallography Open Database"}, "values": {"has_imaginary_modes": true, "most_imaginary_frequency_cm-1": -37, "most_imaginary_at": "q = (1/2, 0, 1/2)", "highest_frequency_cm-1": 866, "optical_frequencies_at_gamma_cm-1": [51, 63, 68, 76, 86, 96, 109, 112, 112, 113, 120, 123, 126, 135, 143, 156, 168, 176, 189, 224, 226, 226, 227, 233, 241, 246, 263, 271, 271, 272, 275, 291, 304, 310, 315, 319, 324, 325, 331, 352, 359, 370, 375, 385, 397, 403, 403, 444, 455, 488, 493, 495, 559, 559, 588, 592, 592, 594, 608, 619, 643, 720, 721], "highest_longitudinal_frequency_at_gamma_cm-1": 791, "frequencies_at_zone_boundary_cm-1": {"q = (1/2, 0, 1/2)": [-37, -37, 79, 79, 79, 79, 96, 96, 108, 108, 130, 130, 143, 143, 163, 163, 164, 164, 176, 176, 205, 205, 205, 205, 229, 229, 240, 240, 268, 268, 292, 292, 319, 319, 322, 322, 336, 336, 341, 341, 370, 370, 378, 378, 390, 390, 409, 409, 413, 413, 468, 468, 501, 501, 524, 524, 540, 540, 584, 584, 597, 597, 768, 768, 866, 866], "q = (1/2, 1/2, 1/2)": [-35, -35, 69, 69, 87, 87, 93, 93, 114, 114, 135, 135, 138, 138, 163, 163, 164, 164, 184, 184, 197, 197, 204, 204, 230, 230, 239, 239, 274, 274, 284, 284, 318, 318, 324, 324, 334, 334, 348, 348, 361, 361, 382, 382, 400, 400, 403, 403, 413, 413, 462, 462, 513, 513, 515, 515, 540, 540, 585, 585, 597, 597, 768, 768, 866, 866], "q = (0, 1/2, 0)": [31, 31, 39, 39, 67, 67, 84, 84, 94, 94, 110, 110, 118, 118, 118, 118, 152, 152, 171, 171, 195, 195, 225, 225, 231, 231, 243, 243, 244, 244, 272, 272, 274, 274, 301, 301, 315, 315, 319, 319, 330, 330, 356, 356, 379, 379, 394, 394, 403, 403, 450, 450, 492, 492, 559, 559, 587, 587, 592, 592, 612, 612, 648, 648, 721, 721], "q = (1/2, 1/2, 0)": [53, 53, 61, 61, 78, 78, 82, 82, 120, 120, 121, 121, 122, 122, 123, 123, 146, 146, 151, 151, 192, 192, 193, 193, 219, 219, 236, 236, 242, 242, 273, 273, 305, 305, 311, 311, 314, 314, 318, 318, 325, 325, 352, 352, 377, 377, 404, 404, 436, 436, 455, 455, 487, 487, 504, 504, 558, 558, 593, 593, 594, 594, 645, 645, 798, 798], "q = (0, 1/2, 1/2)": [58, 58, 78, 78, 91, 91, 112, 112, 125, 125, 128, 128, 136, 136, 150, 150, 164, 164, 176, 176, 191, 191, 216, 216, 244, 244, 244, 244, 266, 266, 271, 271, 297, 297, 320, 320, 346, 346, 366, 366, 367, 367, 384, 384, 394, 394, 400, 400, 401, 401, 463, 463, 513, 513, 522, 522, 557, 557, 559, 559, 603, 603, 812, 812, 816, 816], "q = (1/2, 0, 0)": [60, 60, 60, 60, 76, 76, 82, 82, 107, 107, 119, 119, 124, 124, 129, 129, 143, 143, 156, 156, 193, 193, 193, 193, 218, 218, 237, 237, 239, 239, 278, 278, 302, 302, 303, 303, 319, 319, 322, 322, 330, 330, 348, 348, 379, 379, 399, 399, 429, 429, 460, 460, 494, 494, 501, 501, 558, 558, 593, 593, 594, 594, 645, 645, 798, 798], "q = (0, 0, 1/2)": [62, 62, 79, 79, 92, 92, 107, 107, 119, 119, 129, 129, 133, 133, 157, 157, 169, 169, 170, 171, 187, 188, 221, 221, 232, 232, 255, 255, 268, 268, 271, 271, 297, 297, 320, 320, 347, 347, 365, 365, 372, 372, 373, 373, 396, 396, 399, 399, 402, 402, 467, 467, 510, 510, 523, 523, 556, 556, 560, 560, 602, 602, 812, 812, 816, 816]}, "dispersion_cm-1": {"(ζ, 0, 0)": {"ζ = 0": [0, 0, 0, 51, 63, 68, 76, 86, 96, 109, 111, 112, 113, 120, 123, 135, 138, 143, 165, 168, 176, 189, 224, 226, 227, 227, 233, 241, 246, 263, 271, 272, 275, 291, 305, 310, 312, 315, 319, 324, 325, 333, 352, 359, 370, 385, 397, 400, 403, 444, 455, 461, 493, 495, 507, 559, 559, 588, 592, 592, 594, 608, 619, 671, 720, 791], "ζ = 1/4*": [32, 39, 66, 66, 76, 78, 86, 87, 96, 96, 109, 111, 113, 120, 125, 141, 142, 152, 163, 174, 176, 176, 197, 212, 213, 218, 246, 246, 249, 249, 274, 277, 294, 297, 297, 308, 315, 316, 322, 324, 325, 340, 349, 355, 370, 385, 391, 404, 411, 441, 459, 462, 487, 494, 509, 541, 558, 558, 589, 593, 593, 600, 627, 664, 764, 799], "ζ = 1/2": [60, 60, 60, 60, 76, 76, 82, 82, 107, 107, 119, 119, 124, 124, 129, 129, 143, 143, 156, 156, 193, 193, 193, 193, 218, 218, 237, 237, 239, 239, 278, 278, 302, 302, 303, 303, 319, 319, 322, 322, 330, 330, 348, 348, 379, 379, 399, 399, 429, 429, 460, 460, 494, 494, 501, 501, 558, 558, 593, 593, 594, 594, 645, 645, 798, 798]}, "(0, ζ, 0)": {"ζ = 0": [0, 0, 0, 58, 63, 68, 76, 86, 96, 109, 111, 112, 113, 120, 123, 126, 143, 155, 159, 176, 189, 202, 224, 226, 226, 227, 237, 241, 246, 263, 271, 271, 272, 277, 291, 305, 310, 315, 319, 324, 327, 331, 352, 359, 375, 385, 388, 397, 403, 403, 444, 455, 488, 495, 559, 559, 585, 588, 592, 592, 608, 619, 638, 643, 721, 721], "ζ = 1/4*": [17, 20, 32, 49, 55, 79, 80, 86, 89, 105, 109, 111, 114, 119, 122, 122, 146, 157, 162, 175, 191, 200, 224, 227, 228, 231, 235, 242, 245, 257, 266, 271, 276, 278, 292, 308, 309, 316, 318, 322, 328, 331, 353, 358, 376, 384, 388, 400, 400, 404, 446, 453, 489, 494, 559, 559, 586, 588, 592, 592, 609, 616, 642, 647, 721, 721], "ζ = 1/2": [31, 31, 39, 39, 67, 67, 84, 84, 94, 94, 110, 110, 118, 118, 118, 118, 152, 152, 171, 171, 195, 195, 225, 225, 231, 231, 243, 243, 244, 244, 272, 272, 274, 274, 301, 301, 315, 315, 319, 319, 330, 330, 356, 356, 379, 379, 394, 394, 403, 403, 450, 450, 492, 492, 559, 559, 587, 587, 592, 592, 612, 612, 648, 648, 721, 721]}, "(0, 0, ζ)": {"ζ = 0": [0, 0, 0, 51, 63, 68, 76, 86, 96, 111, 112, 113, 120, 123, 126, 130, 135, 143, 155, 168, 176, 189, 224, 226, 226, 233, 241, 246, 249, 263, 271, 272, 275, 291, 304, 310, 315, 319, 324, 325, 331, 352, 359, 370, 375, 385, 397, 403, 403, 411, 444, 455, 488, 493, 495, 559, 559, 588, 592, 594, 608, 619, 643, 720, 721, 752], "ζ = 1/4": [59, 65, 68, 78, 80, 88, 98, 115, 117, 119, 124, 128, 135, 135, 143, 153, 157, 165, 189, 191, 193, 194, 207, 212, 219, 219, 243, 243, 251, 253, 274, 276, 278, 279, 312, 322, 328, 329, 338, 347, 353, 363, 368, 374, 378, 384, 390, 394, 404, 428, 447, 456, 492, 499, 504, 538, 569, 570, 580, 587, 598, 626, 774, 774, 774, 798], "ζ = 1/2": [62, 62, 79, 79, 92, 92, 107, 107, 119, 119, 129, 129, 133, 133, 157, 157, 169, 169, 170, 171, 187, 188, 221, 221, 232, 232, 255, 255, 268, 268, 271, 271, 297, 297, 320, 320, 347, 347, 365, 365, 372, 372, 373, 373, 396, 396, 399, 399, 402, 402, 467, 467, 510, 510, 523, 523, 556, 556, 560, 560, 602, 602, 812, 812, 816, 816]}}, "density_of_states": {"bin_width_cm-1": 50, "percent_of_modes": [1, 10, 12, 10, 10, 9, 10, 10, 5, 4, 4, 6, 3, 1, 1, 2, 2, 1], "percent_imaginary": 0.1}, "mean_frequency_cm-1": null, "zero_point_energy_meV_per_atom": null, "vibrational_entropy_J_per_K_mol_atoms": null, "isochoric_heat_capacity_J_per_K_mol_atoms": null}, "ground_state": {"method": "r²SCAN+U", "program": "our DFT code", "energy_above_hull_meV_per_atom": 67, "magnetic_order": "antiferromagnetic"}, "notes_on_the_results": {"notes": ["There are imaginary modes at 2 of the 12 wavevectors that were calculated. The lowest calculated mode is 37i cm⁻¹ at q = (1/2, 0, 1/2). It has 88% of its kinetic energy on O and 11% on La. O moves furthest. So the crystal would distort at 0 K, unless zero-point motion prevents it. Heat can make such a structure stable, which harmonic phonons can't show.", "The sums over the modes don't count as values, since they need every mode to be real. With every imaginary mode taken as a real one of the same size, the sums over the zone give a mean frequency of 319 cm⁻¹, a zero-point energy of 59.3 meV per atom, and at 298 K an entropy of 22.3 and a heat capacity of 20.0 J/(K·mol of atoms). The lowest gap in the spectrum runs from 469 to 484 cm⁻¹.", "The forces are those of its calculated antiferromagnetic order at 0 K.", "The remaining notes are on the crystal's structure and ground state.", "The crystal lies 67 meV per atom above another structure of this formula, one built by analogy with a form of Sm₂Mo₂O₇, in space group I4_1/a.", "A U works against bonds between atoms of Mo or W, and favours moments in their place: in our tests with r²SCAN, it removed the pairs of MoO₂'s measured structure, and took the real La₂Mo₂O₇ from 9 to 67 meV per atom above the hull. This crystal has such bonds, so its energy above the hull is probably too high. Here such atoms have moments and lie near enough to bond, so those moments, the structure and any gap may be false."]}, "run_times": {"this_property": ["Our DFT code, r²SCAN+U single point, 222 runs (spin-polarised): from 2.0 min (44 atoms, 64 k-points) to 12 min (88 atoms, 32 k-points) on 16 vCPUs (AMD EPYC), summing to 23 h.", "Our DFT code, PBEsol+U single point, 2 runs (44 atoms, 16 k-points, spin-polarised): 39 to 71 s each on 4 vCPUs (AMD EPYC).", "Our DFT code, PBEsol+U single point (44 atoms, 72 k-points, spin-polarised): 33 s on 16 vCPUs (AMD EPYC).", "Our DFT code, PBEsol+U search for the lowest filling of the orbitals (44 atoms, 4 k-points, spin-polarised, light settings): 4.8 min on 4 vCPUs (AMD EPYC).", "Our DFT code, PBEsol+U relaxation (44 atoms, 16 k-points, spin-polarised, 7 steps): 46 s on 16 vCPUs (AMD EPYC).", "Our DFT code, PBEsol+U single point with band energies, 3 runs (44 atoms, 72 k-points, spin-polarised): from 63 s (bands at 36 k-points) to 79 s (bands at 59 k-points) on 16 vCPUs (AMD EPYC), summing to 3.5 min.", "Our DFT code, PBEsol+U DFPT permittivity and Born charges with their ground state (44 atoms, 48 k-points, 192-point k-mesh for the field's response in a reduced basis, spin-polarised): 12 min on 32 vCPUs (AMD EPYC).", "phonopy, phonon spectrum and thermal properties from given force constants (22 atoms): 10 s on 4 vCPUs (Intel Xeon).", "phonopy, phonon density of states from given force constants (22 atoms): 2 s on 4 vCPUs (Intel Xeon).", "phonopy, phonon dispersion from given force constants (22 atoms): 2 s on 4 vCPUs (Intel Xeon).", "Together these used 371 vCPU-hours."]}}